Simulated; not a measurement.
{"formula": "Bi6HfO8(PO4)2", "space_group": "C2", "property": "refractive index and optical absorption", "method": {"name": "r²SCAN by independent particles, moved to HSE06's gap, without excitons, local fields, phonons or spin–orbit coupling", "program": "dft", "known_error": "In our tests on 54 crystals with direct gaps over 1.2 eV, it missed the refractive index measured below the gap by 3% on average, while Abbe numbers were about a quarter too high, and absorption near the edge was often only half the measured."}, "notes": ["If p, d or f levels of Bi form a band edge, spin–orbit coupling mixes them, which can brighten a weak or forbidden transition, though not one that parity forbids, and can shrink the spread between polarisations.", "The onsets share the error of HSE06's gap. In our tests on 56 compounds of Tl, Pb or Bi, HSE06 without spin–orbit coupling missed the measured gap by 0.5 eV on average, and was usually too wide.", "The remaining notes are on the crystal's structure and ground state.", "With spin–orbit coupling a gap in r²SCAN is usually too narrow, so it needn't be nearer the real one than the gap without."], "caution": "Some of these results are doubtful; see the notes after them.", "values": {"refractive_index_at_long_wavelengths": 2.12, "electronic_permittivity": 4.51, "refractive_index_at_589_nm": 2.18, "refractive_index_at_589_nm_by_polarisation": {"at 9° from a": 2.13, "along b": 2.19, "nearly perpendicular to the ab plane": 2.22}, "birefringence_at_long_wavelengths": 0.076, "birefringence_at_589_nm": 0.084, "abbe_number": 28, "onset_of_direct_absorption_at_1_per_μm_eV": 4.22, "onset_above_band_gap_eV": 0.1, "onset_of_direct_absorption_at_10_per_μm_eV": 5.19, "direct_absorption_at_589_nm_per_μm": 0, "efficiency_of_an_ideal_solar_cell_0.5_μm_thick_by_direct_absorption_percent": 0.0}, "structure": {"cell": {"a": 15.581, "b": 5.458, "c": 11.429, "beta": 132.78}, "sites": [["Bi", "4c", 0.0089, 0, 0.3503], ["Bi", "4c", 0.1654, 0.4974, 0.6786], ["Bi", "4c", 0.1799, 0.5556, 0.0174], ["Hf", "2a", 0, 0.9827, 0], ["P", "4c", 0.1326, 0.4794, 0.2774], ["O", "2b", 0, 0.2493, 0.5], ["O", "2b", 0, 0.7638, 0.5], ["O", "4c", 0.0507, 0.6972, 0.166], ["O", "4c", 0.0683, 0.2427, 0.172], ["O", "4c", 0.1383, 0.4644, 0.4144], ["O", "4c", 0.1465, 0.7367, 0.8189], ["O", "4c", 0.1474, 0.2304, 0.8142], ["O", "4c", 0.1529, 0.9294, 0.058], ["O", "4c", 0.2486, 0.5017, 0.318]], "relaxed_in": "r²SCAN", "starting_structure": "a guess, made by putting other elements into another crystal's structure, and relaxing or resizing it with learned potentials"}, "ground_state": {"method": "r²SCAN", "program": "dft", "energy_above_hull_meV_per_atom": 0, "magnetic_order": "none"}, "notes_on_the_results": {"notes": ["Every transition is moved up by 0.71 eV, which makes the least direct gap 4.11 eV, as in HSE06. That is also its band gap.", "The transition across r²SCAN's least direct gap, at Γ, is weak: its Kane energy 2|p|²/m is 0.92 eV, as a mean over polarisations. The first transition at that point whose mean Kane energy is 1 eV or more lies 1.22 eV higher.", "Some polarisation reaches 1 per μm at 4.13 eV, and at 4.77 eV all of them do, a spread of 0.64 eV. The first polarisation lies at 14° from a and the last along b, 90° apart.", "Up to 11 eV, the mean ε₂, smoothed, has a peak of 6.6 at 8.8 eV.", "Spin–orbit coupling, which is left out, narrows the least direct gap by 0.30 eV, and may move the onsets by as much.", "The remaining notes are on the crystal's structure and ground state.", "Without spin–orbit coupling, a wide gap in r²SCAN of an oxide of Bi is typically within about 10% of the measured edge of absorption."]}, "run_times": {"this_property": ["HSE06 single point with band energies (25 atoms, 24 k-points, bands at 4 k-points): 69 s on 16 vCPUs (AMD EPYC).", "r²SCAN single point with independent-particle optics, 2 runs (25 atoms, 45 k-points): 47 s (1 k-point for the optics, 45 empty bands) and 17 min (81 empty bands) on 4 vCPUs (AMD EPYC).", "Together these used 88 vCPU-minutes."]}}